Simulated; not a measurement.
{"formula": "Li2Sr3Zn2P4", "space_group": "P-3m1", "property": "effective masses", "method": {"name": "r²SCAN without spin–orbit coupling or phonons, as the bare bands' conductivity masses, averaged over each edge's carriers at 300 K", "program": "The DFT code and BoltzTraP2 26.3.1", "known_error": "In our tests against HSE06 with spin–orbit coupling, r²SCAN's mean masses were 8% off for the electrons of 12 semiconductors and 13% off for the holes of nine, which were mostly too light."}, "notes": ["A carrier's mass is the harmonic mean over directions.", "The distance to the next band is the least at one k-point, among the states within 0.1 eV of the edge.", "Spin–orbit coupling splits a degenerate valence top, and can make the holes' density-of-states mass lighter."], "structure": {"cell": {"a": 4.23, "c": 15.178}, "sites": [["Li", "2d", "1/3", "2/3", 0.1354], ["Sr", "1a", 0, 0, 0], ["Sr", "2c", 0, 0, 0.2711], ["Zn", "2d", "1/3", "2/3", 0.5599], ["P", "2d", "1/3", "2/3", 0.3966], ["P", "2d", "1/3", "2/3", 0.8647]], "relaxed_in": "r²SCAN", "starting_structure": "a calculated one, made by putting other elements into a structure from the Materials Project or the Crystallography Open Database and relaxing it with the learned potential PET-OMat"}, "values": {"electron_mass_mₑ": 0.2, "electron_masses_by_direction_mₑ": {"in the ab plane": 0.14, "along c": 4.7}, "electron_density_of_states_mass_mₑ": 0.36, "effective_density_of_conduction_states_at_300_K_per_cm3": 5.4e+18, "conduction_bottom_at": "A", "distance_to_the_next_conduction_band_eV": 0.87, "hole_mass_mₑ": 0.48, "hole_masses_by_direction_mₑ": {"in the ab plane": 0.39, "along c": 0.9}, "hole_density_of_states_mass_mₑ": 0.79, "effective_density_of_valence_states_at_300_K_per_cm3": 1.8e+19, "valence_top_at": "Γ", "distance_to_the_next_valence_band_eV": 0.0}, "ground_state": {"method": "r²SCAN", "program": "dft", "energy_above_hull_meV_per_atom": 20, "magnetic_order": "none"}, "notes_on_the_results": {"notes": ["Two bands meet at the valence top, to within 5 meV.", "The remaining notes are on the crystal's structure and ground state.", "At its size, the gap in r²SCAN is typically 20 to 40% too narrow, by our tests, and can be under half the real one."]}, "run_times": {"this_property": ["r²SCAN single point with band energies (11 atoms, 144 k-points, bands at 36 k-points): 15 s on 4 vCPUs (Intel Xeon).", "r²SCAN single point with band energies, 5 runs (11 atoms, 144 k-points): from 6 s (bands at 94 k-points) to 13 s (bands at 320 k-points) on 16 vCPUs (Intel Xeon), summing to 45 s.", "BoltzTraP2, band interpolation and Boltzmann transport (11 atoms, 6 bands, 296 irreducible k-points): 23 s on 4 vCPUs (AMD EPYC).", "Together these used 15 vCPU-minutes."]}}